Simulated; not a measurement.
{"formula": "Ru2MnGa", "space_group": "Fm-3m", "property": "relaxed structure and ground state", "method": {"name": "PBE+D3", "program": "dft", "in_general": "The crystal is relaxed with density functional theory in a plane-wave PAW code, using PBE+D3, with spin. That is PBE, a GGA functional, with the D3(BJ) correction for dispersion forces. DFT starts from a learned potential's guess (PET-MAD or PET-OMat) where that lies near the starting structure, and from the starting structure too where the guess goes far. A few collinear magnetic orders are tried wherever a moment survives, and the relaxation keeps the starting symmetry unless such an order lowers it. All this is at 0 K, for perfectly ordered crystals, without zero-point energy, spin–orbit coupling or a Hubbard U."}, "values": {"volume_Å3_per_atom": 13.05, "density_g_per_cm3": 10.39, "formation_energy_eV_per_atom": -0.273, "band_gap_eV": 0.0, "magnetic_order": "antiferromagnetic", "net_spin_moment_μB_per_formula_unit": 0.0, "largest_atomic_spin_moment_μB": 2.49}, "structure": {"cell": {"a": 5.933}, "sites": [["Ru", "8c", 0.25, 0.25, 0.25], ["Mn", "4a", 0, 0, 0], ["Ga", "4b", 0.5, 0.5, 0.5]], "relaxed_in": "PBE+D3", "starting_structure": "a calculated one from the Materials Cloud three-dimensional crystals database, as copied in the data set Massive Atomic Diversity", "before_relaxation": {"space_group": "Fm-3m", "cell": {"a": 5.913}, "sites": [["Ru", "8c", 0.25, 0.25, 0.25], ["Mn", "4a", 0, 0, 0], ["Ga", "4b", 0.5, 0.5, 0.5]]}}, "notes_on_the_results": {"notes": ["Relaxed Ru₂MnGa: space group Fm-3m, 4 atoms in the primitive cell, 13.05 Å³ per atom, 10.39 g/cm³", "Neighbours: Ru has 4 Mn at 2.57 Å, 4 Ga at 2.57 Å and 6 Ru at 2.97 Å. Mn has 8 Ru at 2.57 Å and 6 Ga at 2.97 Å. Ga has 8 Ru at 2.57 Å and 6 Mn at 2.97 Å.", "Formation energy: −0.273 eV per atom, from hcp Ru (space group P6_3/mmc), antiferromagnetic γ-Mn (space group I4/mmm, not its usual form) and α-Ga (space group Cmce).", "Magnetism: antiferromagnetic, with no net moment. Spins are opposed in half of the Mn–Mn pairs at 4.20 Å and in all at 5.93 Å. The spins form alternating (111) layers, 3.4 Å apart. The moments within atomic spheres, whose radii are about 0.4 of each atom's shortest bond and so grow with it, are Mn ±2.49 μB.", "This is the lowest state found from eight collinear starts. On the structure relaxed from parallel spins, rougher runs with fewer k-points give the states these energies in meV per Mn, by the share of Mn–Mn pairs that are opposed: this order (half at 4.20 Å and all at 5.93 Å), −40; 2/3 at 4.20 Å and 1/3 at 5.93 Å, −26; 2/3 at 4.20 Å and none at 5.93 Å, −19.7; parallel, 0. With each relaxed and with the full k-points, this state lies 38 meV per Mn below parallel spins. The list leaves out the state without moments, which lies at +905.", "Band gap (PBE+D3): none, so it is a metal. The density of states at the Fermi level, averaged over about 0.1 eV, is 0.36 per eV per atom."]}, "run_times": {"this_calculation": ["PBE+D3 single point, 11 runs: from 3 s (4 atoms, 9×9×9 k-mesh, light settings) to 21 s (8 atoms, 432 k-points, spin-polarised, light settings) on 4 vCPUs, summing to 90 s.", "PBE+D3 relaxation, 2 runs (4 atoms, spin-polarised): 5 s (9×9×9 k-mesh, 5 steps) and 10 s (16×16×16 k-mesh, 3 steps) on 4 vCPUs (AMD EPYC).", "PBE+D3 relaxation (8 atoms, 864 k-points, spin-polarised, 4 steps): 7 s on 16 vCPUs (AMD EPYC).", "PBE+D3 single point (4 atoms, 8×8×8 k-mesh, spin-polarised, light settings): 8 s on 4 vCPUs (Intel Xeon).", "PBE+D3 single point with band energies (8 atoms, 864 k-points, bands at 213 k-points, spin-polarised): 9 s on 16 vCPUs (AMD EPYC).", "s-dftd3, D3 dispersion energies at several volumes (4 atoms): 1 s on 4 vCPUs (AMD EPYC).", "Together these used 12 vCPU-minutes."]}}